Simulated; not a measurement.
{"formula": "Ni10Sn5P3", "space_group": "P-1", "property": "Mössbauer parameters", "of": {"nucleus": "119Sn"}, "method": {"name": "r²SCAN", "program": "dft", "known_error": "In our tests its isomer shifts missed 27 measured ones by 0.12 mm/s on average, and its splittings were typically a quarter off, and too large for tin(II)."}, "notes": ["The parameters are for atoms at rest. Velocities are for the γ ray of 23.87 keV. The splitting has the sign of eQVzz, for the excited level's tabulated quadrupole moment Q of −132 mb (Stone, IAEA, INDC(NDS)-0833, 2021). A site's number counts its element's sites in the structure's order.", "The isomer shift is against CaSnO₃ or SnO₂, from the density at the nucleus by a straight line that is fitted to the measured shifts of 27 sites. How well it ranks similar crystals hasn't been tested.", "Spin–orbit coupling is left out, which can move the gradients at and beside Sn. In our tests it moved some heavy elements' by next to nothing, and Bi's in Bi₂Se₃ by over half."], "values": {"sites": {"Sn1": {"isomer_shift_mm_per_s": 1.86, "quadrupole_splitting_mm_per_s": 0.58, "Vzz_1e21_V_per_m2": -6.96, "asymmetry": 0.29, "Vzz_axis": "at 36° to its shortest bond (to Ni)"}, "Sn2": {"isomer_shift_mm_per_s": 1.8, "quadrupole_splitting_mm_per_s": 1.52, "Vzz_1e21_V_per_m2": -17.5, "asymmetry": 0.55, "Vzz_axis": "at 12° to its shortest bond (to Ni)"}, "Sn3": {"isomer_shift_mm_per_s": 1.85, "quadrupole_splitting_mm_per_s": -1.05, "Vzz_1e21_V_per_m2": 12.6, "asymmetry": 0.17, "Vzz_axis": "at 62° to its shortest bond (to Ni)"}, "Sn4": {"isomer_shift_mm_per_s": 1.83, "quadrupole_splitting_mm_per_s": -0.3, "Vzz_1e21_V_per_m2": 3.31, "asymmetry": 0.77, "Vzz_axis": "at 75° to its shortest bond (to Ni)"}, "Sn5": {"isomer_shift_mm_per_s": 1.78, "quadrupole_splitting_mm_per_s": 1.69, "Vzz_1e21_V_per_m2": -18.7, "asymmetry": 0.75, "Vzz_axis": "towards a neighbouring Ni"}}, "mean_isomer_shift_mm_per_s": 1.82}, "structure": {"cell": {"a": 6.385, "b": 8.289, "c": 10.238, "alpha": 73.54, "beta": 84.4, "gamma": 82.94}, "sites": [["Ni", "1a", 0, 0, 0], ["Ni", "1h", 0.5, 0.5, 0.5], ["Ni", "2i", 0.0569, 0.7039, 0.203], ["Ni", "2i", 0.0593, 0.4306, 0.1272], ["Ni", "2i", 0.1361, 0.8634, 0.3761], ["Ni", "2i", 0.1441, 0.3509, 0.5488], ["Ni", "2i", 0.2699, 0.2119, 0.9633], ["Ni", "2i", 0.2862, 0.7285, 0.7999], ["Ni", "2i", 0.3437, 0.3962, 0.3063], ["Ni", "2i", 0.3965, 0.6075, 0.0686], ["Ni", "2i", 0.4225, 0.082, 0.2938], ["Sn", "2i", 0.036, 0.1826, 0.3725], ["Sn", "2i", 0.2054, 0.0505, 0.7591], ["Sn", "2i", 0.2978, 0.4496, 0.742], ["Sn", "2i", 0.3506, 0.9125, 0.1306], ["Sn", "2i", 0.4673, 0.8178, 0.5022], ["P", "2i", 0.076, 0.7184, 0.9838], ["P", "2i", 0.1971, 0.5929, 0.3994], ["P", "2i", 0.3941, 0.3155, 0.1143]], "relaxed_in": "r²SCAN", "starting_structure": "a calculated one from the Materials Project"}, "ground_state": {"method": "r²SCAN", "program": "dft", "energy_above_hull_meV_per_atom": 0, "magnetic_order": "none"}, "notes_on_the_results": {"notes": ["By Löwdin's projections, Sn2's valence shell holds 1.50 s and 2.82 p electrons, of which the p orbital along the axis of Vzz holds 1.06 electrons, and the two across it 0.88 each on average; Sn3's valence shell holds 1.55 s and 2.85 p electrons, of which the p orbital along the axis of Vzz holds 0.85 electrons, and the two across it 1.00 each on average; Sn5's valence shell holds 1.49 s and 2.81 p electrons, of which the p orbital along the axis of Vzz holds 1.07 electrons, and the two across it 0.87 each on average. These counts move charge from anions to cations, so they compare only between sites with like neighbours, and to about 0.03 electron. In our tests an imbalance of under 0.2 electron followed the gradient poorly. In a few test crystals an s electron was worth about +3.6 mm/s of shift, and a p electron −0.4."]}, "run_times": {"this_property": ["r²SCAN single point with electric field gradients, 2 runs (36 atoms): 1.7 min (120 k-points) and 2.7 min (224 k-points) on 16 vCPUs (AMD EPYC).", "r²SCAN single point (36 atoms, 168 k-points): 3.4 min on 16 vCPUs (AMD EPYC).", "Together these used 2.1 vCPU-hours."]}}